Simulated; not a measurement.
{"step": "RuO4* → RuO3* + O*", "covered_by": "CO*, 12 in the cell, or 8.9 a nm²", "face": "Ru(10-15)", "about": "Part of a network of reactions for the thermal atomic layer deposition of Ru on itself. The slab was cut from the crystal at rev-vdW-DF2's lattice (a = 2.711, c = 4.276 Å), and is 7.2 Å thick, with its lowest 50% of atoms held. It has narrow (0001) terraces, between steps of both close-packed sorts. In rev-vdW-DF2's tests of this slab with Cl, CO and an adatom, a finer k-mesh than the energies' moved an energy of adsorption by up to 0.01 eV (0.6%), a wider cell (where the site was the same) by 0.01 eV (0.6%), and more held layers by 0.13 eV (7.0%), where the percentages are of those energies' mean size.", "method": "Plane-wave PAW DFT in our DFT code. rev-vdW-DF2 made the structures and vibrations, from starts that learned potentials proposed, and r²SCAN+rVV10, optB88-vdW and RPBE are single points on those structures. optB88-vdW is close kin to rev-vdW-DF2, so their agreement shows little. RPBE has no dispersion, so it binds large fragments too weakly, to the slab and to each other. A star marks what is adsorbed. Energies are electronic, with no zero-point energy unless they say so. PET-MAD ran with D3 dispersion. The slab is Ru80, with its lowest 40 atoms held, in a cell of 1.35 nm² by 22.5 Å, with a dipole correction. Its k-mesh is 2×2 shifted for structures and 3×3 for energies, which are extrapolated from a Gaussian smearing of 0.2 eV. Each energy had a search for lower electronic states. rev-vdW-DF2's also tested for a magnet, and the other methods have spin only where it found one. In a bond or a structure the slab's atoms are marked (s) and the layer's (l), and z is from the slab's highest atom under the layer alone. Atoms count as bonded within 1.22 times the sum of their covalent radii plus 0.1 Å, and hollows of different stacking aren't told apart. Wavenumbers are with the slab held still, so by the reduced mass the stretch of a bond to one of its atoms is too low, by up to about half where that atom is much the lighter. The layer is held still too, so the stretch of a heavy atom's bond to one of its light atoms can be several times too low. The layer's copies are spectators, and whatever the equation names is added to them. Every structure has that same count, which stay whole on the slab but are arranged anew, and its energy is taken against the layer alone, as its own search arranged it, which needn't be the lowest way. What is added can squeeze the spectators into the rest of a small cell, which can cost more than on a wide face at this coverage. Only a metal atom that is added, bare or in a complex, may bond to spectators, and not if one of its ligands is their like. Any other bond to one counts as another species, and so as another step. Whether such a layer would form, or last at a process's temperature, isn't tested here. Each reactant and product is at its lowest found, in a cell of its own with the whole layer. But RuO4* was sought by landing the free molecule, so a lower form may lie behind a barrier. A path may pass through such a form, and the values still count from the given one.", "the_layer_alone_in_rev-vdW-DF2": {"copies_by_their_bonds": {"C to 2 Ru": 8, "C to 1 Ru": 4}}, "search": "The learned potential PET-MAD began 18 scans and 40 guesses with the bonds half made, tried tops in 64 further arrangements of the spectators, and refined the lowest. DFT tried 2 of its lowest paths, and a lower one may exist. Moves between sites, of the spectators too, are taken to be faster than the step.", "known_errors": ["Against 15 barriers of small molecules on Ru, Rh, Ir and NiAl, derived from measurements (three are those of functionals that match molecular beams, one of them RPBE), the mean absolute error was 0.41 eV (46% of the mean size) in rev-vdW-DF2, 0.50 (55%) in r²SCAN+rVV10, 0.35 (39%) in optB88-vdW and 0.16 (18%) in RPBE. On average rev-vdW-DF2 put the 7 from the gas 0.56 eV (77%) too low, the 5 splittings on the surface 0.29 eV (31%) too low and the 3 recombinations 0.28 eV (22%) too high. In rev-vdW-DF2, 29 differences between them of over 0.2 eV (0.87 on average) were 58% off, and 86% had the right sign. So rev-vdW-DF2 missed our pass mark (0.2 eV and 25%, with differences under 50% off and 85% right in sign). RPBE met it. Trends between faces are barely tested. No measured case had a halogen, a precursor or a large ligand, or was on Mo or a silicide.", "In all 26 whole reactions that were checked against tabulated enthalpies (of metal halides, carbonyls and RuO₄), all four methods put the way from the gaseous precursor to the film too far uphill, by a mean 1.6 to 1.9 eV a molecule (47% to 57% of the mean size). Their spread doesn't show this error, and how it's shared among the steps is unknown.", "That check is of clean faces. Among spectators only two values were checked, water's binding among O on Ru and CO's barrier to burning among O on Rh (with 0.44 of a layer, against the measured 0.5), and the mean absolute error was 0.18 eV (20% of the mean size) in rev-vdW-DF2, 0.33 (37%) in r²SCAN+rVV10, 0.18 (21%) in optB88-vdW and 0.27 (30%) in RPBE. These are too few for a pass.", "A lower arrangement may exist. A fragment that is no step's reactant has seldom had such a start.", "Of 161 random states and tops on covered faces, a search twice as long from another seed found one lower by over 0.1 eV for 29 (18%), by 1.12 eV at most, and only a higher one for 25. It found one for 1 of the 2 that had none.", "In 14 random cases with no spin in the narrower cells, VASP's r²SCAN+rVV10 gave the saddles' heights over their two ends within 0.008 eV of this program's on average (1.0% of their mean size), and 0.04 eV at worst."], "outcome": "The top is a saddle that was converged on DFT's forces, with a negative curvature along its mode. DFT relaxations from its two sides gave the structures before and after it. Those could stop at 0.05 eV/Å, so either may be a shelf and no true minimum. The saddle's mode hardly changes the reacting Ru–O distance, so it's mainly another motion, such as a turn, a slide or an approach to the slab.", "top_above_the_reactants_eV": {"covered": {"rev-vdW-DF2": 0.27, "r²SCAN+rVV10": 0.17, "optB88-vdW": 0.52, "RPBE": 0.71, "range": "0.54 eV, 129% of their mean size (0.35 eV without RPBE)"}, "clean": {"rev-vdW-DF2": 0.1, "r²SCAN+rVV10": 0.1, "optB88-vdW": 0.1, "RPBE": 0.09}}, "top_above_the_free_molecule_eV": {"covered": {"rev-vdW-DF2": -3.81, "r²SCAN+rVV10": -4.94, "optB88-vdW": -3.33, "RPBE": -0.22, "range": "4.72 eV, 153% of their mean size (1.61 eV without RPBE)", "signs": "agree"}, "clean": {"rev-vdW-DF2": -6.46, "r²SCAN+rVV10": -7.26, "optB88-vdW": -6.45, "RPBE": -4.57}}, "rise_of_the_top_from_the_clean_face_eV": {"rev-vdW-DF2": 2.65, "r²SCAN+rVV10": 2.31, "optB88-vdW": 3.12, "RPBE": 4.35, "range": "2.04 eV, 66% of their mean size (0.81 eV without RPBE)", "signs": "agree"}, "entrance": "PET-MAD pressed the molecule through the layer onto the slab and lifted it off in several ways, and DFT relaxed only the highest point of the lowest one or two, with the height of its centre held and springs that keep its bonds from stretching far, which can raise it. A point whose layer then moved by over 0.8 Å is passed over, so the easiest way in may be lower. It lay 4.7 Å from the slab, and at -0.16 eV against the free molecule in rev-vdW-DF2. So no clear barrier over the gas was seen, but the potential may hide one further in. The layer moved by up to 0.6 Å in that relaxation, so a point further in may lie higher.", "rates": {"about": "By transition-state theory, at kT/h over the highest in free energy of the top and the two sides, with no tunnelling, diffusion or count of equivalent paths. Where two fragments meet, a constant is per site, and is to be multiplied by both coverages. The adsorbate's atoms vibrate harmonically on a rigid slab, with imaginary modes and those under 50 cm⁻¹ raised to that, which understates the entropy of what is loosely bound. They leave out the layer's own vibrations and the entropy of its arrangements. The products apart have no energy here, so no rise to them is counted.", "°C": [200, 300, 400], "forward": {"rev-vdW-DF2_zero_point_change_to_the_top_eV": -0.01, "rev-vdW-DF2_prefactor_over_the_top_at_300_°C_per_s": "3.9e+12", "log10_rate_constant_per_s": {"rev-vdW-DF2": [9.8, 10.3, 10.7], "r²SCAN+rVV10": [10.9, 11.2, 11.4], "optB88-vdW": [7.1, 8.1, 8.8], "RPBE": [5.1, 6.4, 7.4], "range": [5.8, 4.8, 4.0], "range_without_RPBE": [3.8, 3.1, 2.6]}}, "from_the_gas": {"about": "Of an ideal gas that is trapped at every collision, and then either leaves or takes this step, on 15 sites a nm². It assumes a free way to where the path begins, which may be a ready hole in the layer, so the real chance may be orders of magnitude lower.", "collisions_per_site_and_s_at_10_Pa": [6300.0, 5700.0, 5300.0], "log10_chance_per_collision_if_the_way_in_is_free": {"rev-vdW-DF2": [0.0, 0.0, 0.0], "r²SCAN+rVV10": [0.0, 0.0, 0.0], "optB88-vdW": [0.0, 0.0, 0.0], "RPBE": [-3.0, -3.3, -3.5], "range": [3.0, 3.3, 3.5], "range_without_RPBE": [0.0, 0.0, 0.0]}}}, "in_rev-vdW-DF2": {"apart": {"RuO4*": "Ru to 4 Ru; O to 1 Ru (×2); O to 3 Ru (×2)", "O*": "O to 2 Ru"}, "along_the_path": {"before": {"eV_against_the_top_on_the_structures_mesh": -0.01, "parting_Ru1–O3_Å": 2.1, "bonded": "Ru to 5 Ru; O to 1 Ru (×2); O to 3 Ru (×2)"}, "top": {"eV_against_the_top_on_the_structures_mesh": 0.0, "parting_Ru1–O3_Å": 2.06, "bonded": "Ru to 5 Ru; O to 1 Ru (×2); O to 3 Ru (×2)"}, "after": {"eV_against_the_top_on_the_structures_mesh": -0.39, "parting_Ru1–O3_Å": 2.89, "bonded": "Ru to 5 Ru; O to 1 Ru (×2); O to 3 Ru; O to 2 Ru"}}, "at_the_top": {"bonds_to_the_slab_Å": {"Ru1–Ru(s)": [2.61, 2.65, 2.86, 2.89, 3.04], "O2–Ru(s)": [1.86], "O3–Ru(s)": [2.04, 2.09, 2.35], "O4–Ru(s)": [1.86], "O5–Ru(s)": [2.06, 2.1, 2.15]}, "own_bonds_Å": {"Ru1–O2": 1.86, "Ru1–O3": 2.06, "Ru1–O4": 1.87, "Ru1–O5": 2.09}, "bader_charge_e": -2.07, "bader_charges_e": {"Ru1": 1.19, "O2": -0.73, "O3": -0.9, "O4": -0.73, "O5": -0.91}, "work_function_eV": {"the_layer_alone": 6.73, "with_it": 6.54}, "wavenumbers_cm-1": "63i 120 178 191 215 249 267 371 420 446 473 503 517 635 648", "to_the_nearest_spectators_Å": ["O2–C(l) 2.88", "O5–C(l) 2.92", "O4–C(l) 2.93"], "structure_Å": "Ru1 0.00 0.00 0.93; O2 0.95 1.49 1.51; O3 -1.40 -1.43 0.44; O4 1.24 -1.27 1.50; O5 -1.57 1.24 0.32; Ru(s) -0.51 1.38 -1.55; Ru(s) -0.20 -1.36 -1.58; Ru(s) -2.50 -0.23 -0.79; Ru(s) 1.76 1.65 -0.16; Ru(s) 2.05 -1.18 -0.17; Ru(s) -2.24 -2.83 -0.86; Ru(s) -2.84 2.43 -0.85; C(l) 2.26 4.06 1.57; C(l) -4.09 2.21 1.43; C(l) 2.84 -3.72 1.67"}}, "doubts": ["Some of these results are doubtful; see the notes after them."], "notes_on_the_results": {"doubts": ["On PET-MAD 26 of 112 starts of RuO4* on the clean face broke up, so it may split as it lands. Its state is only the lowest that stayed whole."]}, "run_times": ["a search for a fragment's layers with the learned potential PET-MAD (136 atoms): 5,752 s on 16 vCPUs (AMD EPYC).", "anneals by molecular dynamics, and relaxations with a learned potential, and not DFT (104 atoms): 30 s on one shared H100.", "relaxations with a learned potential, and not DFT (104 atoms): 5 s on one shared H100.", "rev-vdW-DF2 relaxation of a slab in our DFT code, 5 runs (104 atoms): 330 to 638 s each on 16 vCPUs (AMD EPYC).", "rev-vdW-DF2 single point on a slab in our DFT code, with a search for lower electronic states, 4 runs (104 to 109 atoms): 49 to 1,517 s each on 16 vCPUs (AMD EPYC, Intel Xeon).", "a search for a fragment's poses with the learned potential PET-MAD (85 atoms): 963 s on 16 vCPUs (AMD EPYC).", "a search for a step's saddles with the learned potential PET-MAD, 2 runs (85 to 109 atoms): 1,207 to 1,991 s each on 16 vCPUs (AMD EPYC).", "a search for a fragment's poses among spectators with the learned potential PET-MAD (109 atoms): 1,322 s on 16 vCPUs (AMD EPYC).", "rev-vdW-DF2 search for a saddle and its ends in our DFT code, with the learned potential PET-MAD choosing the steps (109 atoms): 1,678 s on 16 vCPUs (AMD EPYC).", "r²SCAN+rVV10 single point on a slab in our DFT code, with a search for lower electronic states, 2 runs (104 to 109 atoms): 212 to 253 s each on 16 vCPUs (AMD EPYC).", "optB88-vdW single point on a slab in our DFT code, with a search for lower electronic states, 2 runs (104 to 109 atoms): 81 to 87 s each on 16 vCPUs (AMD EPYC, Intel Xeon).", "RPBE single point on a slab in our DFT code, with a search for lower electronic states, 2 runs (104 to 109 atoms): 60 to 69 s each on 16 vCPUs (AMD EPYC, Intel Xeon).", "rev-vdW-DF2 force constants of an adsorbate by finite differences in our DFT code (109 atoms): 708 s on 16 vCPUs (Intel Xeon)."]}